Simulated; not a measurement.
{"subject": "Segregation of Cu in place of Ni to the (011) twin boundary of NiSi (MnP type)", "series": ["Guests in place of Ni at the (011) twin boundary of NiSi (MnP type), in which the guest changes", "Cu in place of Ni at the grain boundaries of NiSi (MnP type), in which the boundary changes"], "method": "Plane-wave PAW r²SCAN, at a cutoff of 480 eV, with no spin–orbit coupling, zero-point energy or entropy. The periodic cell has 160 sites and one guest for every 0.66 nm² of the boundary, 8.3 Å from its images. Its size is fixed, and its second boundary, whose atoms are held, is 14.4 Å away. The learned potential PET-MAD proposed forms at the boundary from 36 starts. r²SCAN relaxed 4 of those forms, mostly the likeliest to be lowest. The perfect crystal, in a cell of 96 sites, was searched likewise. Throughout, the perfect crystal included, the guest replaces one Ni atom. It may prefer another sort of site, which isn't compared here. A guest beside a vacancy wasn't tried, and a large one may lie lower there. Relaxations ran to 0.015 eV/Å, looser than the program's default, on 6 k-points with a Gaussian smearing of 0.25 eV. Each energy is a single point on 31 k-points, at a smearing of 0.15 eV, with a search for lower electronic states, extrapolated to no smearing. In those the program solves a few k-points and interpolates to the rest, which isn't its default, and the search's trials take a coarser mesh. The other cells' meshes are about as dense. The other methods are such single points on r²SCAN's lowest structures, scaled to their own volume of NiSi: PBEsol (360 eV, lengths × 0.9978) and RPBE (360 eV, lengths × 1.0162). Neighbours are an element's atoms up to 1.25 times as far as its nearest. A segregation energy is a form's energy less that of the guest's lowest form in the perfect crystal, so a negative one means that the boundary binds it. Whether the guest would dissolve or precipitate isn't tested.", "known_errors": "In our tests on 6 cases in conducting compounds, twice the area moved the lowest segregation energy by 0.03 eV on average (3% of the mean size, and at most 0.05 eV), and the change in the work of separation by 0.02 eV on average (2% of the mean size, and at most 0.03 eV). Harder searches on other potentials found a form over 0.05 eV lower, in the bulk or at the boundary, in 1 of 20 random cases, and on the faces in 1 of 20. The wider cells were of NiAl, RuAl and TiN, the searches were in those, ZrN and TaN, and neither had a silicide or an antisite.", "lab_check": "Too few measurements could be compared to pass or fail our segregation energies in conducting compounds. Against the only one, a loosely measured free energy in NiAl, r²SCAN bound the guest too strongly, by 438% of the measured size.", "clean_boundary": {"method": "r²SCAN", "crystal": "MnP type", "disorientation_deg": 62.13, "energy_J_m2": 0.279, "excess_volume_A": 0.04, "work_of_separation_J_m2": 3.16, "roomiest_hole_radius_A": 1.95, "roomiest_hole_radius_in_the_bulk_A": 1.93, "repeat_in_coincidence_cells": 1, "found_by": "A search of 854 trials on interatomic potentials, ranked by the learned PET-MAD, varied the grains' slide, the boundary's number of atoms and its repeat, at the crystal's composition. r²SCAN relaxed the lowest candidates, and this is the lowest of those that ended soundly, or the simplest that ties with it."}, "in_the_perfect_crystal": [{"form": "in place of Ni", "r²SCAN": {"site_without_the_guest": {"neighbours": "6 Si at a mean 2.34 Å and 4 Ni at a mean 2.67 Å", "Voronoi_volume_A3": 11.5}, "guest_to_neighbours_A": {"Si": [2.32, 2.38, 2.38, 2.44, 2.44, 2.44], "Ni": [2.62, 2.65, 2.66, 2.66]}, "guest_Voronoi_volume_A3": 12.0, "largest_move_of_the_host_A": 0.07, "guest_Bader_charge_e": -0.25}}], "at_the_boundary": [{"form": "in place of Ni, on the plane (the roomiest site)", "such_places_per_nm2": 6.02, "r²SCAN": {"site_without_the_guest": {"neighbours": "6 Si at a mean 2.39 Å and 5 Ni at a mean 2.74 Å", "Voronoi_volume_A3": 12.0}, "guest_to_neighbours_A": {"Si": [2.38, 2.38, 2.39, 2.39, 2.62, 2.62], "Ni": [2.57, 2.62, 2.62, 2.91, 2.91]}, "guest_Voronoi_volume_A3": 12.7, "largest_move_of_the_host_A": 0.1, "guest_Bader_charge_e": -0.12, "segregation_energy_eV": -0.3}}, {"form": "in place of Ni, 2.7 Å from the plane", "such_places_per_nm2": 12.05, "r²SCAN": {"site_without_the_guest": {"neighbours": "6 Si at a mean 2.33 Å and 5 Ni at a mean 2.80 Å", "Voronoi_volume_A3": 11.6}, "guest_to_neighbours_A": {"Si": [2.27, 2.38, 2.4, 2.42, 2.43, 2.43], "Ni": [2.59, 2.67, 2.7, 2.92, 3.09]}, "guest_Voronoi_volume_A3": 12.2, "largest_move_of_the_host_A": 0.07, "guest_Bader_charge_e": -0.24, "segregation_energy_eV": -0.03}}, {"form": "in place of Ni, on the plane (the tightest site)", "such_places_per_nm2": 6.02, "r²SCAN": {"site_without_the_guest": {"neighbours": "6 Si at a mean 2.30 Å and 5 Ni at a mean 2.80 Å", "Voronoi_volume_A3": 11.2}, "guest_to_neighbours_A": {"Si": [2.28, 2.28, 2.36, 2.36, 2.42, 2.42], "Ni": [2.59, 2.63, 2.63, 3.08, 3.08]}, "guest_Voronoi_volume_A3": 11.8, "largest_move_of_the_host_A": 0.06, "guest_Bader_charge_e": -0.37, "segregation_energy_eV": 0.0}}, {"form": "in place of Ni, 3.1 Å from the plane", "such_places_per_nm2": 12.05, "r²SCAN": {"site_without_the_guest": {"neighbours": "6 Si at a mean 2.33 Å and 4 Ni at a mean 2.68 Å", "Voronoi_volume_A3": 11.5}, "guest_to_neighbours_A": {"Si": [2.31, 2.36, 2.38, 2.41, 2.44, 2.46], "Ni": [2.62, 2.64, 2.69, 2.7]}, "guest_Voronoi_volume_A3": 12.1, "largest_move_of_the_host_A": 0.07, "guest_Bader_charge_e": -0.26, "segregation_energy_eV": 0.0}}], "lowest_form": {"segregation_energy_eV": {"r²SCAN": -0.3, "PBEsol": -0.27, "RPBE": -0.27}, "agreement": "The methods agree on the sign. In r²SCAN, PBEsol and RPBE the boundary binds the guest. They span 0.03 eV, or 10% of the largest."}, "cohesion": {"method": "The cell is parted at the weakest cut that was found for the clean boundary (others may be as weak) by 13 Å of vacuum, with a dipole correction, and relaxed. The change in the work of separation is the guest's energy on the faces less that in its lowest form at the boundary (Rice and Wang's measure), so a positive one strengthens it and a negative one embrittles it. This is ideal brittle parting, with no plasticity, and it matters only as far as the guest gathers there. r²SCAN relaxed 2 of the potential's forms on the faces.", "lab_check": "Too few measurements could be compared to pass or fail our changes to cohesion in conducting compounds. r²SCAN had the right sign for 0 of 2 guests that mechanical tests find to strengthen NiAl's boundaries, or for 2 of 2 with the guest left where the cut finds it. No other compound was checked.", "with_the_guest_in_its_lowest_form_on_or_just_under_either_face": {"form": "in place of Ni, 0.9 Å beneath the outermost plane of a face that ends in Si, though open to the vacuum", "r²SCAN": {"site_without_the_guest": {"neighbours": "5 Si at a mean 2.30 Å and 4 Ni at a mean 2.67 Å"}, "guest_to_neighbours_A": {"Si": [2.31, 2.35, 2.39, 2.42, 2.5], "Ni": [2.55, 2.57, 2.66, 2.89]}, "largest_move_of_the_host_A": 0.14, "guest_Bader_charge_e": -0.16, "change_in_work_function_eV": 0.05, "segregation_energy_eV": -0.46}, "change_in_work_of_separation_eV_per_guest": {"r²SCAN": -0.16, "PBEsol": -0.17, "RPBE": -0.15}, "at_this_coverage": {"r²SCAN": {"J_m2": -0.04, "percent_of_the_clean_work": -1.2}}, "agreement": "The methods agree on the sign. In r²SCAN, PBEsol and RPBE it lowers the work of separation of the boundary. They span 0.02 eV, or 12% of the largest."}, "with_the_guest_left_where_that_cut_finds_it": "the same form"}, "structure": {"about": "The lowest form at the boundary, relaxed in r²SCAN, in Å, from the guest outwards. The boundary is normal to z.", "cell": [[5.111, 6.496, 0.0], [-5.111, 6.496, 0.0], [0.0, 0.0, 28.746]], "atoms": "Cu 0.00 0.00 0.00; Si 0.90 -1.98 -0.95; Si -0.90 -1.98 0.96; Si 1.71 1.34 -0.99; Si -1.71 1.34 0.99; Ni 0.00 2.57 0.00; Si -1.64 -0.23 -2.03; Si 1.64 -0.22 2.03; Ni 2.54 -0.64 0.01; Ni -2.54 -0.64 0.00; Ni 0.05 1.10 -2.69; Ni -0.05 1.10 2.70; Ni -0.04 -1.59 -3.05; Ni 0.04 -1.59 3.05; Si -0.99 3.02 -1.96; Si 0.99 3.02 1.96; Si -3.43 1.31 -0.95; Si 3.43 1.31 0.96; Ni 0.00 -3.93 0.00; Si 3.53 -0.23 -1.96; Si -3.53 -0.23 1.97; Si -1.00 -3.48 -1.96; Si 1.00 -3.47 1.96; Ni 2.54 3.24 0.01; Ni -2.54 3.24 -0.01; Si 1.62 -0.28 -3.85; Si -1.62 -0.28 3.85; Ni 2.49 -2.15 -2.71; Ni -2.49 -2.15 2.71; Ni -2.53 1.66 -3.09; Ni 2.53 1.66 3.09; Ni -2.63 -2.17 -2.72; Ni 2.63 -2.16 2.72; Ni 2.59 1.65 -3.10; Ni -2.59 1.65 3.10; Si 0.88 4.57 -0.95; Si -0.88 4.57 0.95; Si 0.91 2.96 -3.86; Si -0.91 2.96 3.86; Si -0.92 1.33 -4.80; Si 0.92 1.33 4.81; Si -3.50 -0.28 -3.86; Si 3.50 -0.27 3.86; Si 0.91 -3.52 -3.85; Si -0.91 -3.52 3.85; Si -1.64 -1.92 -4.80; Si 1.64 -1.92 4.81; Ni 0.03 -0.62 -5.59; Ni -0.03 -0.62 5.59; Ni -0.05 4.90 -3.07; Ni 0.04 4.90 3.07; Ni 0.05 -5.39 -2.69; Ni -0.05 -5.39 2.69; Si 3.46 -1.93 -4.80; Si -3.46 -1.93 4.81; Ni -2.52 -0.04 -5.94; Ni 2.52 -0.04 5.94; Ni 2.59 -0.04 -5.93; Ni -2.59 -0.04 5.93; Ni 0.00 6.48 0.00; Ni 2.52 2.62 -5.59; Ni -2.52 2.62 5.60; Ni -2.60 2.62 -5.60; Ni 2.60 2.63 5.60; Ni -0.04 3.21 -5.94; Ni 0.04 3.21 5.95; Ni -0.04 -3.29 -5.94; Ni 0.04 -3.29 5.94; Si 0.91 1.26 -6.71; Si -0.91 1.26 6.71; Si -0.91 -5.17 -4.80; Si 0.91 -5.17 4.80; Si 1.64 -1.98 -6.71; Si -1.64 -1.98 6.71; Si -0.92 -0.37 -7.67; Si 0.92 -0.37 7.68; Si -3.47 -1.99 -6.71; Si 3.47 -1.99 6.71; Ni 0.03 5.87 -5.60; Ni -0.03 5.87 5.60; Si -1.65 2.88 -7.68; Si 1.65 2.88 7.68; Si 0.91 -5.24 -6.71; Si -0.91 -5.24 6.72; Si -1.65 -3.62 -7.68; Si 1.65 -3.62 7.68; Si 4.19 -0.37 -7.68; Si -4.19 -0.37 7.68; Ni 0.04 -2.32 -8.45; Ni -0.04 -2.32 8.46; Ni 2.51 0.93 -8.45; Ni -2.51 0.93 8.45; Ni -2.60 0.93 -8.45; Ni 2.60 0.93 8.45; Ni -0.04 1.52 -8.79; Ni 0.04 1.52 8.79; Ni -2.52 -1.73 -8.79; Ni 2.52 -1.73 8.79; Ni 2.59 -1.73 -8.79; Ni -2.59 -1.73 8.79; Ni 0.04 4.18 -8.46; Ni -0.03 4.18 8.46; Si 0.91 -0.43 -9.59; Si -0.91 -0.43 9.59; Ni -0.04 -4.98 -8.79; Ni 0.04 -4.98 8.79; Si 1.65 2.81 -9.59; Si -1.65 2.81 9.59; Si 1.65 -3.68 -9.59; Si -1.64 -3.68 9.59; Si -4.20 -0.43 -9.59; Si 4.20 -0.43 9.59; Si -1.62 1.17 -10.53; Si 1.63 1.17 10.54; Si -0.93 -2.08 -10.53; Si 0.93 -2.08 10.54; Si 3.49 1.17 -10.53; Si -3.49 1.17 10.54; Si -0.93 4.42 -10.53; Si 0.93 4.42 10.54; Ni 0.04 2.49 -11.30; Ni -0.04 2.49 11.31; Ni 2.52 -0.76 -11.30; Ni -2.51 -0.76 11.31; Ni -2.59 -0.76 -11.30; Ni 2.60 -0.76 11.31; Ni -0.06 -0.21 -11.69; Ni 0.06 -0.21 11.69; Ni 0.04 -4.01 -11.30; Ni -0.04 -4.01 11.31; Ni -2.50 3.04 -11.69; Ni 2.50 3.04 11.69; Ni 2.62 3.04 -11.69; Ni -2.61 3.04 11.69; Si 1.57 1.12 -12.41; Si -1.57 1.12 12.42; Si 0.99 -2.13 -12.41; Si -0.99 -2.13 12.42; Si -3.54 1.12 -12.41; Si 3.54 1.12 12.42; Si 0.99 4.37 -12.41; Si -0.99 4.37 12.42; Ni -0.06 6.29 -11.69; Ni 0.06 6.29 11.69; Si -1.68 -0.41 -13.42; Si 1.68 -0.41 13.42; Si -0.88 2.84 -13.42; Si 0.88 2.84 13.42; Si 3.43 -0.41 -13.42; Si -3.43 -0.41 13.42; Si -0.88 -3.66 -13.42; Si 0.88 -3.66 13.42; Ni 0.00 0.91 -14.37; Ni 0.00 -1.69 -14.37; Ni -2.55 1.56 -14.37; Ni 2.56 1.56 -14.37; Ni -2.55 -2.34 -14.37; Ni 2.56 -2.34 -14.37; Ni 0.00 4.81 -14.37; Ni 0.00 -5.59 -14.37"}, "run_times": ["relaxations with the learned potential PET-MAD, which propose the guest's sites, 3 runs (96 to 160 atoms): 66 to 139 s each on 16 vCPUs (AMD EPYC, Intel Xeon).", "r²SCAN relaxation, 8 runs (96 to 160 atoms): 89 to 353 s each on 8 vCPUs (AMD EPYC).", "r²SCAN single point, with a search for lower electronic states, in the DFT code, 2 runs (96 atoms): 336 to 404 s each on 8 vCPUs (AMD EPYC).", "PBEsol stresses of the perfect crystal, for its lattice, in the DFT code (8 atoms): 54 s on 16 vCPUs (AMD EPYC).", "PBEsol single point, with a search for lower electronic states, in the DFT code, 2 runs (96 atoms): 165 to 228 s each on 8 vCPUs (AMD EPYC).", "RPBE stresses of the perfect crystal, for its lattice, in the DFT code (8 atoms): 49 s on 16 vCPUs (AMD EPYC).", "RPBE single point, with a search for lower electronic states, in the DFT code, 2 runs (96 atoms): 156 to 254 s each on 8 vCPUs (AMD EPYC).", "r²SCAN single point, with a search for lower electronic states, in the DFT code, 2 runs (160 atoms): 39 to 70 s each on one H200.", "r²SCAN single point, with a search for lower electronic states, in the DFT code, 6 runs (160 atoms): 591 to 3,114 s each on 16 vCPUs (AMD EPYC, Intel Xeon).", "PBEsol single point, with a search for lower electronic states, in the DFT code, 2 runs (160 atoms): 391 to 543 s each on 16 vCPUs (AMD EPYC, Intel Xeon).", "PBEsol single point, with a search for lower electronic states, in the DFT code, 2 runs (160 atoms): 21 to 27 s each on one H200.", "RPBE single point, with a search for lower electronic states, in the DFT code, 2 runs (160 atoms): 544 to 1,558 s each on 16 vCPUs (Intel Xeon).", "RPBE single point, with a search for lower electronic states, in the DFT code, 2 runs (160 atoms): 23 to 34 s each on one H200.", "r²SCAN relaxation (160 atoms): 13 s on one H200.", "r²SCAN relaxation, 3 runs (160 atoms): 245 to 408 s each on 16 vCPUs (AMD EPYC, Intel Xeon)."]}